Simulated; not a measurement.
{"formula": "YAl7N8", "space_group": "Cm", "property": "point defect", "of": {"defect": "O on N's site", "site": ["N", "4b", 0.0348, 0.2706, 0.1953]}, "method": {"name": "HSE06 supercell at one k-point, with the atoms held where r²SCAN left them after a search in PBEsol, and corrected for its size", "program": "VASP 6.6.1, with our DFT code for the band gap and the permittivities, and pydefect 0.10.1 for the correction", "known_error": "Twenty donors' levels were 0.13 eV from measured ones on average, but the eight deeper than 0.1 eV were 0.3 off and the worst 1.2."}, "notes": ["Only the nearest neighbours are listed, so longer bonds may be left out.", "The remaining notes are on the crystal's structure and ground state.", "The gap in r²SCAN is typically 20 to 30% too narrow, by our tests."], "caution": "Some of these results are doubtful; see the notes after them.", "values": {"host_band_gap_eV": 4.53, "stable_charges": null, "transition_levels": [{"charges": "+1/-1", "above_valence_band_eV": null, "below_conduction_band_eV": null}]}, "structure": {"cell": {"a": 10.182, "b": 6.377, "c": 7.505, "beta": 132.21}, "sites": [["Y", "2a", 0, 0, 0], ["Al", "2a", 0.0957, 0, 0.6747], ["Al", "2a", 0.5066, 0, 0.017], ["Al", "2a", 0.5782, 0, 0.6701], ["Al", "4b", 0.2526, 0.2555, 0.5069], ["Al", "4b", 0.3453, 0.2474, 0.1841], ["N", "2a", 0.219, 0, 0.0078], ["N", "2a", 0.285, 0, 0.6752], ["N", "2a", 0.7011, 0, 0.0124], ["N", "2a", 0.7467, 0, 0.6391], ["N", "4b", 0.0348, 0.2706, 0.1953], ["N", "4b", 0.4445, 0.2547, 0.5126]], "relaxed_in": "r²SCAN", "starting_structure": "an ordered model of a disordered alloy, made by putting other elements into a structure from the Materials Project or the Crystallography Open Database and relaxing it with the learned potential PET-OMat"}, "ground_state": {"method": "r²SCAN", "program": "our DFT code", "energy_above_hull_meV_per_atom": 152, "magnetic_order": "none"}, "notes_on_the_results": {"notes": ["Charges from +1 to −3 were calculated, in a supercell of 64 atoms whose images lie 9.8 Å apart. There, at one mean-value k-point, away from Γ, VASP relaxed 20 defect structures with PBEsol, and then, with r²SCAN, the best at each charge that the defect held. A relaxation stops, often at its first step in the second functional, once it is predicted to gain under 4 meV more in the first or 8 meV in the second, and that gain is counted. One that runs out of steps may have up to 50 meV left. The size correction (after Kumagai and Oba) uses a static permittivity of 8.8 to 10.2 by axis. Of three sites it is on the one that is lowest at a charge of +1, by 0.23 and 0.60 eV in PBEsol. Its other charges were started only there, and on another site its levels may differ. Of the six sites that N has, only three were calculated.", "VASP then ran HSE06 on five of the defect's structures and on the perfect cell, with the atoms held. Those are the states that were stable in r²SCAN or might become so, and the hybrid hasn't tested any other charge. The valence-band top is the perfect cell's highest level, moved by r²SCAN's step from its k-point to the true top, and the gap of 4.5 eV is HSE06's by our DFT code.", "As the Fermi level rises through the gap, the defect's charge seems to go from +1 to −1. (+1/−1) isn't settled: at a charge of 0, the study in r²SCAN, with self-interaction taken out, traps its electron, and the hybrid binds it less than that study does, and by under 0.6 eV if at all, on a structure from that study. Whatever that state's energy, the charges +1 and −1 cross 4.03 eV above the valence-band top and 0.50 eV below the conduction-band bottom, so the donor level is at least that deep. The charge of −1 may not be stable at all, since the state at a charge of 0 may lie lower.", "Counting from the valence-band top, the study from r²SCAN's energies, in the same gap, has (+1/0) at 3.88 eV; (0/−1) unsettled at 4.37 eV. That study's energy at a charge of 0 isn't plain r²SCAN's, whose self-interaction tends to spread a carrier. The trapped electron's energy is taken from its orbital, as calculated in the same structure without that carrier. Not all of that study's levels are settled.", "At a charge of +1, it has 3 Al at 1.89 to 1.92 Å and 1 Y at 2.16 Å, where N had 3 Al at 1.85 to 1.88 Å and 1 Y at 2.13 Å. At a charge of −1, it has 2 Al at 1.75 to 1.79 Å and 1 Y at 2.15 Å, where N had 3 Al at 1.85 to 1.88 Å and 1 Y at 2.13 Å, and lies 1.2 Å off the site.", "With self-interaction taken out, the study in r²SCAN traps an electron 0.65 eV from the conduction-band bottom, at a charge of 0. Methods can differ by half an eV or more on such a carrier, even on one structure.", "These further numbers aren't settled. A state at a charge of 0 isn't counted, since a carrier is bound less than in r²SCAN with its self-interaction taken out. If it is counted, then by HSE06's own states, at +1, 0, −1 and −2, the metastable (+1/0) lies 0.32 eV below the conduction-band bottom.", "HSE06 often makes so wide a gap too narrow, by a few tenths of an eV or, in the widest, by over 2 eV, so levels may lie further from one edge or both than is given, and one just inside the true gap may be missed."]}, "run_times": {"this_property": ["Our DFT code, r²SCAN single point (16 atoms, 45 k-points): 6 s on 4 vCPUs (AMD EPYC).", "Our DFT code, HSE06 single point with band energies (16 atoms, 3×3×3 k-mesh, bands at 1 k-point): 25 s on 16 vCPUs (AMD EPYC).", "Our DFT code, r²SCAN single point with band energies (16 atoms, 108 k-points, bands at 4 k-points): 12 s on 4 vCPUs (AMD EPYC).", "Our DFT code, r²SCAN DFPT Γ-point phonons, permittivity and Born charges with their ground state (16 atoms, 45 k-points, 45-point k-mesh for the density and further k-points of its own for the field's response): 26 s on 16 vCPUs (AMD EPYC).", "pydefect, finite-size charge corrections, 29 runs: 2 to 3 s each on 4 vCPUs (AMD EPYC), summing to 71 s.", "Its runs, timed or not, include those on the perfect crystal, and the semilocal search for the defect's structures."]}}